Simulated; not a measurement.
{"formula": "SrCaTi2O6", "space_group": "Pmc2_1", "property": "orbital make-up of the electronic states", "method": {"name": "r²SCAN, with Löwdin's projections of the states", "program": "our DFT code", "known_error": "In our tests on 61 crystals, our DFT code and VASP agreed within 0.05 eV on a centre and 1 point on a share nine times in ten, but another choice of orbitals often changes a share by 10 to 60% of itself, and typically moves a centre by 0.1 eV, or by 0.3 for an early metal's d and 0.7 for a metal's p."}, "notes": ["Our DFT code projects the states on free atoms' orbitals, made orthogonal by Löwdin's method, and our own script averages over energy, so counts and shares are approximate.", "A shell's centre is the mean energy of the middle 80% of its filled states, over all its element's atoms, and its marks are the means around their 10% and 90% points. Its count includes its share of the bonds, so a formally empty shell has one too.", "What a shell has below the lowest energy that is counted, as in the 2s bands of N, O and F, is left out, so its count can be short.", "Energies are from the valence-band top, and states are counted down to −12 eV. A shell may have gaps between its marks, so its centre is a mean and needn't be a level. Weight in a distant band can pull a mark far out, and the centre too.", "The shares of the highest filled and the lowest empty state are means over any states that are degenerate with them. Those within 0.3 eV can differ, since a flatter band nearby can outweigh that state.", "The rest of the states lies in shells that aren't named, such as most elements' outer s, or in no orbital, as between the atoms. Most metals' empty p shells aren't projected on, so their neighbours' counts and shares take in part of that weight.", "The empty d shells of Sr and Ca are projected on for the shares, and not for the counts.", "The d shells of Sr and Ca are wide enough to take in part of the neighbours' states, so their weight in the filled states can be too high.", "The remaining notes are on the crystal's structure and ground state.", "The gap in r²SCAN is typically 20 to 30% too narrow, by our tests."], "values": {"filled_shells": {"Ti 3d": {"electrons_per_atom": 2.0, "centre_eV": -3.11, "lower_mark_eV": -4.1, "upper_mark_eV": -1.4}, "O 2p": {"electrons_per_atom": 5.1, "centre_eV": -2.07, "lower_mark_eV": -3.9, "upper_mark_eV": -0.4}}, "shares_within_0.3_eV_of_the_valence_band_top_percent": {"O 2p": 95, "Sr 4d": 1, "Ca 3d": 1, "Ti 3d": 1, "the rest": 1}, "shares_within_0.3_eV_of_the_conduction_band_bottom_percent": {"Ti 3d": 91, "O 2p": 6, "Sr 4d": 1, "Ca 3d": 1, "the rest": 1}, "shares_of_the_highest_filled_state_percent": {"O 2p": 96, "Sr 4d": 1, "Ca 3d": 1, "the rest": 1}, "shares_of_the_lowest_empty_state_percent": {"Ti 3d": 94, "O 2p": 2, "Sr 4d": 2, "Ca 3d": 1}}, "structure": {"cell": {"a": 7.712, "b": 5.474, "c": 5.499}, "sites": [["Sr", "2a", 0, 0.2512, 0], ["Ca", "2b", 0.5, 0.2449, 0.0496], ["Ti", "4c", 0.255, 0.2541, 0.5239], ["O", "2a", 0, 0.2049, 0.5101], ["O", "2b", 0.5, 0.3168, 0.4894], ["O", "4c", 0.2286, 0.4738, 0.2286], ["O", "4c", 0.287, 0.0289, 0.783]], "relaxed_in": "r²SCAN", "starting_structure": "a calculated one from the Alexandria database"}, "ground_state": {"method": "r²SCAN", "program": "our DFT code", "energy_above_hull_meV_per_atom": 13, "magnetic_order": "none"}, "run_times": {"this_property": ["Our DFT code, r²SCAN single point with density of states, 2 runs (20 atoms, 100 k-points, 800-point k-mesh for the density of states): 52 to 53 s each on 16 vCPUs (AMD EPYC).", "Of these, the runs added for the analysis of the shells (methods run: r²SCAN) used 14 vCPU-minutes.", "Of these, the runs added for the analysis of the band edges (methods run: r²SCAN) used 14 vCPU-minutes.", "A calculation may also rest on runs that weren't added for it."]}}